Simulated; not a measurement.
{"fragment": "NH2NH", "formula": "H3N2", "face": "Ru(10-11)", "about": "Part of a network of reactions for the thermal atomic layer deposition of Ru on itself. The slab was cut from the crystal at rev-vdW-DF2's lattice (a = 2.711, c = 4.276 Å), and is 6.5 Å thick, with its lowest 50% of atoms held. In rev-vdW-DF2 its surface energy is 10% above that of the lowest face that was tried, (0001). In rev-vdW-DF2's tests of this slab with Cl, CO and an adatom, a finer k-mesh than the energies' moved an energy of adsorption by up to 0.02 eV (1.0%), a wider cell (where the site was the same) by 0.008 eV (0.4%), and more held layers by 0.09 eV (4.8%), where the percentages are of those energies' mean size.", "method": "Plane-wave PAW DFT. rev-vdW-DF2 made the structures and vibrations, from starts that learned potentials proposed, and r²SCAN+rVV10, optB88-vdW and RPBE are single points on those structures. optB88-vdW is close kin to rev-vdW-DF2, so their agreement shows little, and RPBE has no dispersion, so it binds large fragments too weakly. A star marks what is adsorbed. Each fragment is alone in its cell on a clean face, where a film that grows is crowded and rough. Energies are electronic, with no zero-point energy unless they say so. The slab is Ru56, with its lowest 28 atoms held, in a cell of 0.93 nm² by 22.5 Å, with a dipole correction. Its k-mesh is 2×2 shifted for structures and 3×3 for energies, which are extrapolated from a Gaussian smearing of 0.2 eV. Each energy had a search for lower electronic states. rev-vdW-DF2's also tested for a magnet, and the other methods have spin only where it found one. Free molecules and solids were relaxed in rev-vdW-DF2 too, in cells and meshes of their own, and each method has one cutoff for them and the slab. Atoms count as bonded within 1.22 times the sum of their covalent radii plus 0.1 Å, and hollows of different stacking aren't told apart. Wavenumbers are with the slab held still, so by the reduced mass the stretch of a bond to one of its atoms is too low, by up to about half where that atom is much the lighter.", "search": "The learned potential PET-MAD relaxed 40 starts, which were made by docking it at random sites. It then tried 16 changes to the lowest. Another learned potential relaxed 96 more starts. DFT relaxed 5 of the proposed structures.", "known_errors": ["Against 9 binding energies of H, O and small molecules on Ru, Rh and Ir, derived from measurements, the mean absolute error was 0.33 eV (29% of the mean size) in rev-vdW-DF2, 0.49 (43%) in r²SCAN+rVV10, 0.33 (29%) in optB88-vdW and 0.29 (25%) in RPBE. In rev-vdW-DF2, all of them were too strong. RPBE's error is mostly that of NH₃ and two alkanes, which it binds too weakly or not at all. In rev-vdW-DF2, 7 differences between them of over 0.2 eV (0.61 on average) were 25% off, and 100% had the right sign. So rev-vdW-DF2 missed our pass mark (0.2 eV and 25%, with differences under 50% off and 85% right in sign). Trends between faces are barely tested. No measured case had a halogen, a precursor or a large ligand, or was on Mo or a compound.", "A random 75 early fragments were searched again, about three times as hard and from another seed. In rev-vdW-DF2 that found a state over 0.1 eV lower (3% of a mean formation energy) in 6 of them, by at most 0.8 eV. The larger ones among them had had about 50 to 65 starts on PET-MAD, where later ones have 112."], "formation_energy_eV": {"reaction": "2 NH3(g) → NH2NH* + 1.5 H2(g)", "rev-vdW-DF2": -0.15, "r²SCAN+rVV10": -0.16, "optB88-vdW": -0.11, "RPBE": 0.87, "range": "1.03 eV, 319% of their mean size (0.05 eV without RPBE)", "signs": "differ, but only by RPBE's"}, "in_rev-vdW-DF2": {"bonded": "N to 2 Ru; N to 1 Ru", "bonds_to_the_slab_Å": {"N1–Ru(s)": [2.1, 2.1], "N3–Ru(s)": [2.17]}, "own_bonds_Å": {"N1–H2": 1.03, "N1–N3": 1.45, "N3–H4": 1.03, "N3–H5": 1.03}, "bader_charge_e": -0.26, "bader_charges_e": {"N1": -0.71, "H2": 0.37, "N3": -0.69, "H4": 0.38, "H5": 0.38}, "work_function_eV": {"clean": 5.2, "with_it": 4.08}, "d_band_centre_of_the_bonded_atoms_when_clean_eV": -1.38, "largest_move_of_a_slab_atom_Å": 0.08, "wavenumbers_cm-1": "171 218 344 386 491 607 690 870 1027 1187 1283 1552 3278 3328 3375", "poses_and_their_eV_above_it_on_the_structures_mesh": [["N to 2 Ru; N to 1 Ru", 0.0], ["N to 2 Ru; N to 1 Ru", 0.03], ["N to 2 Ru; N to 1 Ru", 0.13], ["N to 2 Ru; N to 1 Ru", 0.2], ["N to 2 Ru", 0.68]], "structure_Å": "N1 0.00 0.00 1.54; H2 -0.45 -0.52 2.31; N3 0.67 1.20 2.02; H4 0.01 1.83 2.51; H5 1.46 0.97 2.62; Ru(s) -1.04 0.44 -0.23; Ru(s) 1.16 -0.92 0.05; Ru(s) 1.20 1.86 0.03"}, "run_times": ["a search for a fragment's poses with the learned potential PET-MAD (61 atoms): 67 s on 16 vCPUs (AMD EPYC).", "relaxations with a learned potential, and not DFT (61 atoms): 11 s on one shared H100.", "rev-vdW-DF2 relaxation of a slab, 6 runs (56 to 61 atoms): 27 to 203 s each on 16 vCPUs (AMD EPYC, Intel Xeon).", "rev-vdW-DF2 single point on a slab, with a search for lower electronic states, 3 runs (56 to 61 atoms): 19 to 225 s each on 16 vCPUs (AMD EPYC).", "r²SCAN+rVV10 single point on a slab, with a search for lower electronic states, 2 runs (56 to 61 atoms): 134 to 367 s each on 16 vCPUs (AMD EPYC, Intel Xeon).", "optB88-vdW single point on a slab, with a search for lower electronic states, 2 runs (56 to 61 atoms): 35 to 45 s each on 16 vCPUs (AMD EPYC).", "RPBE single point on a slab, with a search for lower electronic states, 2 runs (56 to 61 atoms): 65 to 73 s each on 16 vCPUs (Intel Xeon).", "rev-vdW-DF2 force constants of an adsorbate by finite differences in the DFT code (61 atoms): 787 s on 16 vCPUs (Intel Xeon)."]}